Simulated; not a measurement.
{"formula": "NaVO2F2", "space_group": "P2_1", "property": "point defect", "of": {"defect": "N on O's site", "site": ["O", "2a", 0.4065, 0.5116, 0.8598]}, "method": {"name": "HSE06 supercell at one k-point, with the atoms held where r²SCAN left them after a search in PBEsol, and corrected for its size", "program": "VASP 6.6.1, with our DFT code for the band gap and the permittivities, and pydefect 0.10.1 for the correction"}, "notes": ["In such a compound of V, HSE06's gap may be too wide as well as too narrow, and the levels' depths err with it.", "The remaining notes are on the crystal's structure and ground state.", "In a chromate or an alkali metal's vanadate, the gap in r²SCAN can be too wide, as four were by 15 to 23% in our tests."], "caution": "Some of these results are doubtful; see the notes after them.", "structure": {"cell": {"a": 6.38, "b": 3.532, "c": 7.151, "beta": 109.55}, "sites": [["Na", "2a", 0.1294, 0, 0.2143], ["V", "2a", 0.3638, 0.0394, 0.7854], ["O", "2a", 0.2162, 0.0427, 0.5582], ["O", "2a", 0.4065, 0.5116, 0.8598], ["F", "2a", 0.1237, 0.9988, 0.8873], ["F", "2a", 0.3587, 0.4985, 0.2423]], "relaxed_in": "r²SCAN", "starting_structure": "a measured one from the Crystallography Open Database"}, "values": {"host_band_gap_eV": 3.86, "stable_charges": null, "transition_levels": [{"charges": "+3/+2", "above_valence_band_eV": 1.93, "below_conduction_band_eV": 1.93}, {"charges": "+2/+1", "above_valence_band_eV": 2.52, "below_conduction_band_eV": 1.34}, {"charges": "+1/-1", "above_valence_band_eV": null, "below_conduction_band_eV": null}]}, "ground_state": {"method": "r²SCAN", "program": "our DFT code", "energy_above_hull_meV_per_atom": 0, "magnetic_order": "none"}, "notes_on_the_results": {"notes": ["Charges from +3 to −1 were calculated, in a supercell of 72 atoms whose images lie 9.5 Å apart. There, at one mean-value k-point, away from Γ, VASP relaxed 17 defect structures with PBEsol, and then, with r²SCAN, the best at each charge that the defect held. A relaxation stops, often at its first step in the second functional, once it is predicted to gain under 4 meV more in the first or 8 meV in the second, and that gain is counted. One that runs out of steps may have up to 50 meV left. The size correction (after Kumagai and Oba) uses a static permittivity of 6 to 23 by axis. Of two sites it is on the one that is lowest at a charge of −1, by 0.34 eV in PBEsol. Its other charges were started only there, and on another site its levels may differ.", "VASP then ran HSE06 on five of the defect's structures and on the perfect cell, with the atoms held. Those are the states that were stable in r²SCAN or might become so, and the hybrid hasn't tested any other charge. The valence-band top is the perfect cell's highest level, moved by r²SCAN's step from its k-point to the true top, and the gap of 3.9 eV is HSE06's by our DFT code.", "The study in r²SCAN has these doubts. At a charge of −1, but for the move of the conduction-band bottom to HSE06's, electrons are bound hardly more deeply than in the perfect crystal, if at all, and may lie on the host. So that charge isn't counted. Whether a charge more negative than +1 is stable isn't known, since that turns on an energy that this method can't give. The hybrid ran only on its structures, so a level beside a charge of −1 isn't settled here either.", "As the Fermi level rises through the gap, the defect's charge seems to go from +3 to +2, then +1, then −1. (+3/+2) lies 1.93 eV above the valence-band top and 1.93 eV below the conduction-band bottom. (+2/+1) lies 2.52 eV above the valence-band top and 1.34 eV below the conduction-band bottom. (+1/−1) isn't settled, and came out 2.61 eV above the valence-band top and 1.25 eV below the conduction-band bottom. It takes more than one electron at once (negative U), and there the charge 0 lies 0.39 eV higher.", "Counting from the valence-band top, the study from r²SCAN's energies, in the same gap, has (+3/+2) at 1.78 eV; (+2/+1) at 2.37 eV; (+1/−1) at 2.46 eV. Not all of that study's levels are settled.", "At a charge of −1, it has 2 V at 1.79 Å, where O had 2 V at 1.74 to 1.93 Å. At a charge of +1, it has 1 O at 1.34 Å and 1 V at 1.83 Å, where O had 2 V at 1.74 to 1.93 Å (of which 1 V is now 2.00 Å away), and lies 0.6 Å off the site, and one O atom has moved 1.0 Å towards the defect's site. At a charge of +2, with one unpaired electron and 75% of the atoms' spin on one N and one O, it has 1 O at 1.29 Å and 1 V at 1.97 Å, where O had 2 V at 1.74 to 1.93 Å (of which 1 V is now 2.04 Å away), and lies 0.5 Å off the site, and one O atom has moved 1.1 Å towards the defect's site. At a charge of +3, it has 1 O at 1.19 Å and 1 V at 2.04 Å, where O had 2 V at 1.74 to 1.93 Å (of which 1 V is now 2.34 Å away), and lies 1.3 Å off the site, and one O atom has moved 1.3 Å off its site.", "At a charge of +3, HSE06 leaves a force of 1.2 eV/Å, net of any in the perfect cell, on an atom, so that state might gain up to some tenths of an eV by relaxing.", "No charge more positive than +3 was calculated, though it may reach one, so a level may be missing. Only the nearest neighbours are listed, so longer bonds may be left out."], "on_the_method": {"known_error": "Only two deep acceptors' levels were checked, which were 0.06 and 0.13 eV deeper than measured."}}, "run_times": {"this_property": ["Our DFT code, r²SCAN single point (12 atoms, 60 k-points): 9 s on 4 vCPUs (AMD EPYC).", "Our DFT code, HSE06 single point with band energies (12 atoms, 60 k-points, bands at 4 k-points): 59 s on 16 vCPUs (AMD EPYC).", "Our DFT code, r²SCAN single point with band energies (12 atoms, 128 k-points, bands at 4 k-points): 13 s on 4 vCPUs (AMD EPYC).", "Our DFT code, r²SCAN DFPT Γ-point phonons, permittivity and Born charges with their ground state (12 atoms, 60 k-points, further k-points of its own for the field's response): 30 s on 16 vCPUs (AMD EPYC).", "pydefect, finite-size charge corrections, 22 runs: 2 to 4 s each on 4 vCPUs (AMD EPYC), summing to 64 s.", "Its runs, timed or not, include those on the perfect crystal, and the semilocal search for the defect's structures."]}}